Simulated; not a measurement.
{"formula": "MgHfIrAl", "space_group": "F-43m", "property": "phonon spectrum", "method": {"name": "harmonic phonons by finite displacements in r²SCAN", "program": "The DFT code for the forces and phonopy 4.13 for the interpolation, with our own scripts for the force constants and sums", "known_error": "In our tests of r²SCAN on insulators without moments, the highest optical frequency at Γ, without any longitudinal shift, was typically 1.3% from the measured one (91 crystals) and the entropy at 298 K 1.2% (62), with nine in ten within about 6 and 4%, but one soft polar mode was 30% too low."}, "notes": ["The force constants are from frozen waves at 8 distinct wavevectors, on a superlattice that is at least 18 Å across.", "The LO–TO splitting is from Born charges and ε∞ found by perturbation theory with r²SCAN.", "The optical frequencies at Γ are without the shift of the longitudinal modes.", "The sums over the modes are given whether or not the crystal survives to each temperature, and leave out anharmonicity and thermal expansion.", "An instability between the calculated wavevectors could be missed, as could a weak one to a uniform strain.", "The Debye temperature is that of a Debye spectrum with the same mean frequency, and can lie far from the usual one, which rests on the sound waves.", "The dispersion's lines are in the reciprocal axes of the conventional cell, and run from Γ up to the wave that doubles the primitive cell. A point with * is interpolated, which is least sure for the lowest branches, and can make a real mode imaginary. At ζ = 0 the longitudinal modes have their shift for that direction.", "The values leave out spin–orbit coupling.", "The remaining notes are on the crystal's structure and ground state.", "In an intermetallic compound, boride, carbide or silicide of a transition metal, the gap in r²SCAN can be too wide as well as too narrow."], "structure": {"cell": {"a": 6.387}, "sites": [["Mg", "4a", 0, 0, 0], ["Hf", "4c", 0.25, 0.25, 0.25], ["Ir", "4b", 0.5, 0.5, 0.5], ["Al", "4d", 0.75, 0.75, 0.75]], "relaxed_in": "r²SCAN", "starting_structure": "a calculated one from the Open Quantum Materials Database"}, "values": {"has_imaginary_modes": false, "highest_frequency_cm-1": 374, "optical_frequencies_at_gamma_cm-1": [140, 140, 140, 232, 232, 232, 342, 342, 342], "highest_longitudinal_frequency_at_gamma_cm-1": 343, "frequencies_at_zone_boundary_cm-1": {"L": [81, 81, 126, 126, 130, 146, 229, 229, 251, 351, 351, 359], "X": [90, 90, 127, 127, 139, 152, 216, 216, 306, 308, 364, 364]}, "dispersion_cm-1": {"(ζ, 0, 0)": {"ζ = 0": [0, 0, 0, 140, 140, 180, 232, 232, 256, 342, 342, 343], "ζ = 1/4*": [40, 40, 55, 136, 136, 180, 230, 230, 259, 341, 345, 345], "ζ = 1/2": [72, 72, 97, 130, 130, 175, 225, 225, 272, 333, 352, 352], "ζ = 3/4*": [88, 88, 125, 127, 127, 163, 219, 219, 290, 321, 360, 360], "ζ = 1": [90, 90, 127, 127, 139, 152, 216, 216, 306, 308, 364, 364]}, "(ζ, ζ, 0)": {"ζ = 0": [0, 0, 0, 140, 140, 180, 232, 232, 256, 342, 342, 343], "ζ = 1/4*": [33, 58, 82, 133, 140, 172, 227, 231, 259, 342, 345, 349], "ζ = 1/2": [64, 101, 105, 130, 135, 159, 215, 227, 270, 337, 353, 363], "ζ = 3/4*": [83, 105, 121, 129, 132, 153, 207, 220, 288, 323, 361, 369], "ζ = 1": [90, 90, 127, 127, 139, 152, 216, 216, 306, 308, 364, 364]}, "(ζ, ζ, ζ)": {"ζ = 0": [0, 0, 0, 140, 140, 180, 232, 232, 256, 342, 342, 343], "ζ = 1/8*": [26, 26, 58, 139, 139, 175, 231, 231, 256, 343, 343, 344], "ζ = 1/4": [52, 52, 99, 136, 136, 164, 230, 230, 255, 347, 347, 348], "ζ = 3/8*": [73, 73, 120, 130, 130, 153, 229, 229, 253, 350, 350, 355], "ζ = 1/2": [81, 81, 126, 126, 130, 146, 229, 229, 251, 351, 351, 359]}}, "density_of_states": {"bin_width_cm-1": 20, "percent_of_modes": [0, 0, 2, 5, 9, 8, 18, 5, 3, 0, 7, 9, 1, 4, 3, 1, 5, 13, 6]}, "mean_frequency_cm-1": 205, "mean_frequency_by_element_cm-1": {"Mg": 290, "Hf": 141, "Ir": 115, "Al": 274}, "debye_temperature_of_the_mean_frequency_K": 393, "widest_gap_cm-1": 24, "branch_groups": [{"branches": 6, "range_cm-1": [0, 180], "kinetic_energy_percent": {"Ir": 49, "Hf": 43}}, {"branches": 2, "range_cm-1": [204, 232], "kinetic_energy_percent": {"Al": 57, "Mg": 29, "Hf": 13}}, {"branches": 4, "range_cm-1": [251, 374], "kinetic_energy_percent": {"Mg": 51, "Al": 43}}], "zero_point_energy_meV_per_atom": 38.1, "vibrational_free_energy_meV_per_atom": {"50 K": 38, "100 K": 35, "200 K": 19, "298 K": -8, "600 K": -130, "1000 K": -350}, "vibrational_entropy_J_per_K_mol_atoms": {"50 K": 2.7, "100 K": 9.3, "200 K": 21.2, "298 K": 29.9, "600 K": 46.4, "1000 K": 58.9}, "isochoric_heat_capacity_J_per_K_mol_atoms": {"50 K": 5.9, "100 K": 13.5, "200 K": 20.4, "298 K": 22.7, "600 K": 24.3, "1000 K": 24.7}, "isochoric_specific_heat_at_298_K_J_per_g_K": 0.215, "mean_on_site_force_constant_N_per_m": {"Mg": 131, "Hf": 252, "Ir": 163, "Al": 126}, "rms_displacement_along_one_axis_at_298_K_Å": {"Mg": 0.086, "Hf": 0.062, "Ir": 0.065, "Al": 0.076}, "rms_displacement_along_one_axis_at_0_K_Å": {"Mg": 0.053, "Hf": 0.028, "Ir": 0.029, "Al": 0.05}}, "ground_state": {"method": "r²SCAN", "program": "dft", "energy_above_hull_meV_per_atom": 56, "magnetic_order": "none"}, "notes_on_the_results": {"notes": ["The zone's boundary is listed only where a wave doubles the cell. The softest mode there has 57% of its kinetic energy on Ir and 39% on Hf, and moves the atoms mostly across the wavevector. Ir moves furthest."]}, "run_times": {"this_property": ["r²SCAN single point, 11 runs: from 8 s (4 atoms, 8×8×8 k-mesh) to 57 s (8 atoms, 256 k-points) on 4 vCPUs (Intel Xeon), summing to 6.9 min.", "r²SCAN single point, 21 runs (16 atoms, 128 k-points): 11 to 59 s each on 16 vCPUs, summing to 8.1 min.", "r²SCAN DFPT permittivity and Born charges with their ground state (4 atoms, 6×6×6 k-mesh, further k-points of its own for the field's response): 24 s on 4 vCPUs (Intel Xeon).", "phonopy, phonon spectrum and thermal properties from given force constants (4 atoms): 2 s on 4 vCPUs (AMD EPYC).", "phonopy, phonon density of states from given force constants (4 atoms): 2 s on 4 vCPUs (AMD EPYC).", "phonopy, phonon dispersion from given force constants (4 atoms): 1 s on 4 vCPUs (AMD EPYC).", "Together these used 2.6 vCPU-hours."]}}